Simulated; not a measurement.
{"formula": "In3Bi", "space_group": "Immm", "property": "band gap", "method": {"name": "HSE06, without phonons or spin–orbit coupling", "program": "dft", "known_error": "In our tests HSE06 closed several narrow gaps, of up to 0.3 eV, and an optical one of 0.75 eV. A zero can also be false where the real crystal has a lower symmetry."}, "caution": "The crystal's structure or ground state is in some doubt; see the notes after the results.", "structure": {"cell": {"a": 3.373, "b": 5.703, "c": 11.474}, "sites": [["In", "2a", 0, 0, 0], ["In", "4j", 0.5, 0, 0.2471], ["Bi", "2c", 0.5, 0.5, 0]], "relaxed_in": "r²SCAN+rVV10", "starting_structure": "a calculated one from the Alexandria database"}, "values": {"band_gap_eV": 0.0, "band_gap_with_spin_orbit_eV": null}, "ground_state": {"method": "r²SCAN+rVV10", "program": "dft", "energy_above_hull_meV_per_atom": 71, "band_gap_eV": 0.0, "band_gap_with_spin_orbit_eV": 0.0, "magnetic_order": "none"}, "notes_on_the_results": {"notes": ["HSE06 with spin–orbit coupling wasn't run, since so plain a metal would have no gap with it either.", "The remaining notes are on the crystal's structure and ground state.", "The crystal's relaxation began in space group Imm2 with 4 atoms in the primitive cell, and ended within 0.03 Å of the higher symmetry of space group Immm.", "Another structure of this formula, one built by analogy with a form of Tl₃Bi, in space group P6_3/mmc, lies 20 meV per atom below the crystal."]}, "run_times": {"this_property": ["HSE06 single point with band energies (4 atoms, 135 k-points, bands at 9 k-points): 12 s on 16 vCPUs (AMD EPYC)."]}}